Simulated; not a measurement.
{"formula": "Ac(HSO4)3", "space_group": "P6_3", "property": "relaxed structure and formation energy", "method": {"name": "r²SCAN", "program": "dft", "known_error": "On oxides and halides in our tests, it missed measured formation enthalpies by 0.07 eV per atom and volumes by 1% on average."}, "notes": ["A learned potential took the relaxation's first steps, and DFT finished it. No distortion of lower symmetry was looked for, except any that an order of spins or orbitals brings, so the crystal may be unstable against one.", "The values with spin–orbit coupling rest on a further run, with no atom moved. All the others leave it out.", "The hull is built from a list of measured and predicted phases of these elements, in the same method. Most of those were relaxed by a learned potential and then loosely by DFT, which in a few left the potential's cell as it was.", "A label such as O1 counts that element's sites, in the structure's order.", "The formation energy is relative to fcc Ac, H₂ molecules, orthorhombic S₈ and O₂ molecules.", "Our list of phases has no other structure of this formula, so none was compared.", "Actinium has no stable isotope, so this crystal is radioactive.", "The gap in r²SCAN is typically 20 to 30% too narrow, by our tests."], "structure": {"cell": {"a": 9.636, "c": 6.027}, "sites": [["Ac", "2b", "1/3", "2/3", 0.0018], ["H", "6c", 0.0787, 0.2468, 0.1352], ["S", "6c", 0.0938, 0.7026, 0.5045], ["O", "6c", 0.0064, 0.803, 0.523], ["O", "6c", 0.0266, 0.4661, 0.0012], ["O", "6c", 0.1815, 0.76, 0.2948], ["O", "6c", 0.2018, 0.7457, 0.6928]], "relaxed_in": "r²SCAN", "before_relaxation": {"source": "a guess, made by putting other elements into another crystal's structure, and relaxing or resizing it with learned potentials", "space_group": "P6_3", "cell": {"a": 9.617, "c": 6.006}, "sites": [["Ac", "2b", "1/3", "2/3", 0], ["H", "6c", 0.0768, 0.2469, 0.1319], ["S", "6c", 0.095, 0.6997, 0.5048], ["O", "6c", 0.0066, 0.8, 0.5169], ["O", "6c", 0.0261, 0.4694, 0.0009], ["O", "6c", 0.1867, 0.7568, 0.2972], ["O", "6c", 0.1998, 0.7432, 0.6982]]}}, "values": {"formation_energy_eV_per_atom": -1.742, "energy_above_hull_meV_per_atom": 0, "cohesive_energy_eV_per_atom": 4.56, "band_gap_eV": 6.41, "gap_is_direct": false, "least_direct_gap_eV": 6.45, "density_g_per_cm3": 3.55, "volume_Å3_per_atom": 12.75, "magnetic_order": "none", "formation_energy_with_spin_orbit_eV_per_atom": -1.74, "band_gap_with_spin_orbit_eV": 6.41, "least_direct_gap_with_spin_orbit_eV": 6.45, "dimensions_of_bonding": 3, "is_polar": true, "nearest_neighbours_Å": {"H–O": 0.98, "S–O": 1.45, "Ac–O": 2.57}, "neighbours": {"Ac": "9 O (3 at 2.57, 3 at 2.60 and 3 at 2.72 Å) [AcO₉ tricapped trigonal prism]", "H": "1 O at 0.98 Å, facing 1 O at 1.89 Å (O–H···O 154°)", "S": "4 O (2 at 1.45, 1 at 1.47 and 1 at 1.57 Å)", "O1": "1 H at 0.98 Å and 1 S at 1.57 Å", "O2, O3 and O4": "1 S at 1.45 to 1.47 Å and 1 Ac at 2.57 to 2.72 Å"}, "lowest_mixture_of_other_formulas": [{"formula": "H2SO4", "space_group": "C2/c", "share_of_atoms": 0.553, "formation_energy_eV_per_atom": -1.193, "structure_is_from": "the Materials Project"}, {"formula": "Ac2(SO4)3", "space_group": "C2/c", "share_of_atoms": 0.447, "formation_energy_eV_per_atom": -2.373, "structure_is_by_analogy": true}], "energy_above_that_mixture_meV_per_atom": -21}, "notes_on_the_results": {"notes": ["Through its 9 O, Ac shares corners with 9 S. Through its 4 O, S shares corners with 3 Ac.", "The relaxed crystal is itself among the listed phases, one built by analogy with a form of LaH₃S₃O₁₂.", "No moments survive from a start with parallel spins.", "The band gap is indirect, from K to Γ. The least direct gap lies at Γ."]}, "run_times": {"relaxation_and_ground_state": ["The learned potential PET-MAD, first guess at the structure, which DFT may not use (38 atoms): 18 s on 4 vCPUs (Intel Xeon).", "r²SCAN single point, 2 runs (38 atoms): 34 s (96 k-points) and 49 s (36 k-points, spin-polarised) on 16 vCPUs (Intel Xeon).", "r²SCAN single point (38 atoms, 16 k-points): 31 s on 4 vCPUs (Intel Xeon).", "r²SCAN relaxation (38 atoms, 36 k-points, 12 steps): 2.1 min on 16 vCPUs (Intel Xeon).", "r²SCAN single point with band energies, 2 runs (38 atoms, 36 k-points): 22 s (bands at 18 k-points) and 53 s (bands at 53 k-points) on 16 vCPUs (Intel Xeon).", "r²SCAN+SOC single point with band energies (38 atoms, 16 k-points, bands at 10 k-points): 3.4 min on 16 vCPUs (Intel Xeon).", "Together these used 2.2 vCPU-hours."]}}